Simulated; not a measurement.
{"formula": "C6H4CdNO5P", "space_group": "P2_1/c", "property": "relaxed structure and formation energy", "method": {"name": "r²SCAN+rVV10", "program": "dft", "known_error": "On molecular and organic crystals with hydrogen in our tests, none with a Hubbard U, it put 14 formation energies 0.1 eV per atom below their measured enthalpies, and made volumes 5% too small, on average. Its competing phases and elements may have used any of our builds. Put on one zero, their energies agreed within 0.13 meV per atom in nine of ten, but about one magnetic run in fifty ended in another state."}, "notes": ["The hull is built from a list of measured and predicted phases of these elements, in the same method. Most of those were relaxed by a learned potential and then loosely by DFT, which in a few left the potential's cell as it was.", "The formation energy leaves out zero-point energy, which matters with so much hydrogen.", "An organic compound can lie far above the hull and still keep, since its bonds change only over high barriers.", "The groups are judged by their atoms' distances, and leave out bonds to metals.", "A label such as H1 counts that element's sites, in the structure's order.", "The formation energy is relative to N₂ molecules, H₂ molecules, hcp Cd, graphite, black P (measured enthalpies usually start from red P or else from white P, which lies higher) and O₂ molecules.", "Our list of phases has no other structure of this formula, so none was compared.", "The gap in r²SCAN+rVV10 is typically 20 to 30% too narrow, by our tests."], "structure": {"cell": {"a": 9.277, "b": 8.74, "c": 9.828, "beta": 102.84}, "sites": [["N", "4e", 0.1895, 0.2374, 0.4534], ["H", "4e", 0.2351, 0.5482, 0.1753], ["H", "4e", 0.2737, 0.0756, 0.0715], ["H", "4e", 0.3704, -0.0086, 0.2883], ["H", "4e", 0.4682, 0.6154, 0.4626], ["Cd", "4e", 0.045, 0.7091, 0.5197], ["C", "4e", 0.2132, 0.1179, 0.3759], ["C", "4e", 0.3012, 0.17, 0.0106], ["C", "4e", 0.3533, 0.0889, 0.3511], ["C", "4e", 0.3813, 0.678, 0.1232], ["C", "4e", 0.4423, 0.1909, 0.9902], ["C", "4e", 0.4681, 0.1885, 0.4061], ["P", "4e", 0.0555, 0.5034, 0.7982], ["O", "4e", 0.0407, 0.0143, 0.1404], ["O", "4e", 0.0752, 0.5598, 0.1493], ["O", "4e", 0.0984, 0.6661, 0.8418], ["O", "4e", 0.2997, 0.7091, 0.6011], ["O", "4e", 0.3471, 0.5477, 0.1719]], "relaxed_in": "r²SCAN+rVV10", "before_relaxation": {"source": "a measured one from the Crystallography Open Database", "space_group": "P2_1/c", "cell": {"a": 9.271, "b": 8.792, "c": 9.881, "beta": 102.47}, "sites": [["N", "4e", 0.1867, 0.2356, 0.4515], ["H", "4e", 0.2583, 0.5624, 0.1963], ["H", "4e", 0.2811, 0.092, 0.063], ["H", "4e", 0.369, 0.007, 0.2968], ["H", "4e", 0.4851, 0.6278, 0.4708], ["Cd", "4e", 0.0451, 0.7081, 0.5185], ["C", "4e", 0.2117, 0.1177, 0.3734], ["C", "4e", 0.2991, 0.1725, 0.0079], ["C", "4e", 0.3522, 0.0905, 0.3492], ["C", "4e", 0.3814, 0.6787, 0.1233], ["C", "4e", 0.439, 0.1926, 0.9876], ["C", "4e", 0.4662, 0.1887, 0.4039], ["P", "4e", 0.0535, 0.5019, 0.7966], ["O", "4e", 0.0399, 0.0128, 0.1401], ["O", "4e", 0.0764, 0.5651, 0.1528], ["O", "4e", 0.0918, 0.6619, 0.8428], ["O", "4e", 0.2996, 0.7112, 0.5961], ["O", "4e", 0.3475, 0.5521, 0.1752]]}}, "values": {"formation_energy_eV_per_atom": -0.778, "energy_above_hull_meV_per_atom": 209, "cohesive_energy_eV_per_atom": 5.2, "band_gap_eV": 2.76, "gap_is_direct": true, "least_direct_gap_eV": 2.76, "density_g_per_cm3": 2.68, "volume_Å3_per_atom": 10.79, "magnetic_order": "none", "covalent_groups_of_non_metals_per_formula_unit": {"C6H4NO5P": 1}, "dimensions_of_bonding": 3, "is_polar": false, "nearest_neighbours_Å": {"H–O": 1.05, "H–C": 1.08, "C–O": 1.23, "N–C": 1.34, "C–C": 1.38, "P–O": 1.51, "Cd–O": 2.21}, "neighbours": {"N": "2 C at 1.34 Å (120° apart) and 1 Cd at 2.30 Å", "H1": "1 O at 1.05 Å, facing 1 O at 1.45 Å (O–H···O 168°)", "H2, H3 and H4": "1 C at 1.08 Å", "Cd": "5 O at 2.21 to 2.37 Å and 1 N at 2.30 Å", "C1": "1 N at 1.34 Å, 1 C at 1.40 Å (N–C–C 121°) and 1 P at 1.83 Å", "C2": "1 H at 1.08 Å, 1 N at 1.34 Å and 1 C at 1.38 Å (N–C–C 122°)", "C3 and C5": "1 H at 1.08 Å and 2 C at 1.38 to 1.40 Å (C–C–C 119°)", "C4": "2 O at 1.23 and 1.30 Å (125° apart) and 1 C at 1.49 Å", "C6": "3 C (2 at 1.39 and 1 at 1.49 Å)", "P": "3 O (1 at 1.51, 1 at 1.52 and 1 at 1.53 Å) and 1 C at 1.83 Å", "O1": "1 P at 1.53 Å and 2 Cd at 2.29 and 2.33 Å", "O2": "1 H at 1.45 Å (bonded to another atom), 1 P at 1.52 Å and 1 Cd at 2.37 Å (P–O–Cd 119°)", "O3": "1 P at 1.51 Å and 1 Cd at 2.21 Å (P–O–Cd 127°)", "O4": "1 C at 1.23 Å and 1 Cd at 2.32 Å (C–O–Cd 127°)", "O5": "1 H at 1.05 Å and 1 C at 1.30 Å"}, "shortest_distances_of_other_pairs_Å": {"Cd–Cd": 3.75}, "lowest_mixture_of_other_formulas": [{"formula": "(NH4)2HPO4", "space_group": "P2_1/c", "share_of_atoms": 0.394, "formation_energy_eV_per_atom": -1.097, "structure_is_from": "the Materials Project"}, {"formula": "C", "share_of_atoms": 0.31}, {"formula": "Cd2P2O7", "space_group": "P-1", "share_of_atoms": 0.157, "formation_energy_eV_per_atom": -2.173, "structure_is_from": "the Materials Project"}, {"formula": "CdCO3", "space_group": "R-3c", "share_of_atoms": 0.115, "formation_energy_eV_per_atom": -1.547, "structure_is_from": "the Materials Project"}, {"formula": "Cd5(PO4)3(OH)", "space_group": "P6_3", "share_of_atoms": 0.018, "formation_energy_eV_per_atom": -2.005, "structure_is_by_analogy": true}, {"formula": "N2", "space_group": "P4_2/mnm", "share_of_atoms": 0.006, "formation_energy_eV_per_atom": -0.047, "structure_is_from": "the Materials Project"}], "energy_above_that_mixture_meV_per_atom": 209}, "measured": ["Measured at an unlisted temperature: a = 9.271 Å, b = 8.792 Å, c = 9.881 Å and β = 102.47° (Yang et al., Dalton Transactions, 2007; COD 7006057). The relaxed volume is 1.2% smaller. In the measured cell, the relaxed fractional coordinates put every atom but H within 0.08 Å of its measured place, and every H within 0.30 Å. A measured place of H is often rough, above all where it was found with X-rays, which hardly see H and put it too near the atom that it is bonded to.", "Measured: volume 10.92 Å³/atom (293 K, diffraction)."], "notes_on_the_results": {"notes": ["DFT reaches this structure both by itself and after a learned potential has taken the relaxation's first steps. No distortion of lower symmetry was looked for, except any that an order of spins or orbitals brings, so the crystal may be unstable against one.", "Through its 1 N and 5 O, Cd shares an edge with 1 Cd, and corners with 4 P. Through its 3 O, P shares corners with 4 Cd. That count leaves out C.", "No moments survive from a start with parallel spins.", "The band gap is direct, at Γ."]}, "run_times": {"relaxation_and_ground_state": ["The learned potential PET-MAD, first guess at the structure, which DFT may not use (72 atoms): 39 s on 4 vCPUs (AMD EPYC).", "r²SCAN+rVV10 single point, 3 runs (72 atoms): from 18 s (18 k-points, spin-polarised) to 23 s (60 k-points) on 16 vCPUs (AMD EPYC), summing to 61 s.", "r²SCAN+rVV10 relaxation, 2 runs (72 atoms): 21 s (8 k-points, 9 steps) and 43 s (18 k-points, 11 steps) on 16 vCPUs (AMD EPYC).", "r²SCAN+rVV10 single point with band energies, 2 runs (72 atoms, 18 k-points): 15 s (bands at 12 k-points) and 29 s (bands at 46 k-points) on 16 vCPUs (AMD EPYC).", "Together these used 48 vCPU-minutes."]}}